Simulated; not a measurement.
{"formula": "TiNbCP", "space_group": "P6_3mc", "property": "orbital make-up of the electronic states", "method": {"name": "r²SCAN, with Löwdin's projections of the states", "program": "our DFT code", "known_error": "In our tests on 61 crystals, our DFT code and VASP agreed within 0.05 eV on a centre and 1 point on a share nine times in ten, but another choice of orbitals often changes a share by 10 to 60% of itself, and typically moves a centre by 0.1 eV, or by 0.3 for an early metal's d and 0.7 for a metal's p."}, "notes": ["Our DFT code projects the states on free atoms' orbitals, made orthogonal by Löwdin's method, and our own script averages over energy, so counts and shares are approximate.", "A shell's centre is the mean energy of the middle 80% of its filled states, over all its element's atoms, and its marks are the means around their 10% and 90% points. Its count includes its share of the bonds, so a formally empty shell has one too.", "Energies are from the Fermi level, and states are counted down to −17 eV. A shell may have gaps between its marks, so its centre is a mean and needn't be a level. Weight in a distant band can pull a mark far out, and the centre too.", "Densities of states are of both spins, and are converged to about 5%, except beside narrow peaks and in dips. Those at the Fermi level are averaged over about 0.1 eV, so beside a steep edge they take in its tail.", "The rest of the states lies in shells that aren't named, such as most elements' outer s, or in no orbital, as between the atoms. Most metals' empty p shells aren't projected on, so their neighbours' counts and shares take in part of that weight."], "values": {"filled_shells": {"Ti 3d": {"electrons_per_atom": 2.9, "centre_eV": -2.9, "lower_mark_eV": null, "upper_mark_eV": -0.6}, "Nb 4d": {"electrons_per_atom": 4.1, "centre_eV": null, "lower_mark_eV": null, "upper_mark_eV": -0.8}, "C 2p": {"electrons_per_atom": 3.3, "centre_eV": -3.91, "lower_mark_eV": -5.6, "upper_mark_eV": -2.4}, "P 3p": {"electrons_per_atom": 3.7, "centre_eV": -3.74, "lower_mark_eV": -5.9, "upper_mark_eV": -1.4}}, "states_at_the_fermi_level_per_eV_per_atom": 0.2, "mean_states_per_eV_per_atom_in_ranges_from_the_fermi_level": {"−1.5 to 0 eV": 0.38, "−0.3 to 0 eV": 0.18, "0 to 0.3 eV": 0.22, "0 to 1.5 eV": 0.37}, "shares_at_the_fermi_level_percent": {"Nb 4d": 46, "Ti 3d": 41, "P 3p": 6, "C 2p": 4, "the rest": 3}, "states_at_the_fermi_level_per_eV_per_atom_of_its_element": {"Ti 3d": 0.32, "Nb 4d": 0.36, "C 2p": 0.034, "P 3p": 0.048}}, "structure": {"cell": {"a": 3.242, "c": 11.496}, "sites": [["Ti", "2b", "1/3", "2/3", 0], ["Nb", "2b", "1/3", "2/3", 0.2976], ["C", "2a", 0, 0, 0.4043], ["P", "2b", "1/3", "2/3", 0.6476]], "relaxed_in": "r²SCAN", "starting_structure": "a calculated one from the Open Quantum Materials Database"}, "ground_state": {"method": "r²SCAN", "program": "our DFT code", "energy_above_hull_meV_per_atom": 0, "magnetic_order": "none"}, "notes_on_the_results": {"notes": ["Part of Nb 4d lies far down, among the s bands, which pull its lower mark down to −9.0 eV, and can pull its centre too, which comes out at −3.63 eV, so neither is given as a value.", "Part of Ti 3d lies far down, among the s bands, which pull its lower mark down to −7.5 eV, so that isn't given as a value.", "Within 1.5 eV of the Fermi level the density of states, per eV and atom and averaged over about 0.1 eV, is highest (0.66) at −0.75 eV. It stays above half of that from −1.33 to −0.43 eV. Within 1.5 eV of the Fermi level it is lowest (0.16) at −0.10 eV."]}, "run_times": {"this_property": ["Our DFT code, r²SCAN single point with density of states (8 atoms, 507 k-points, 3,174-point k-mesh for the density of states): 39 s on 4 vCPUs (AMD EPYC)."]}}